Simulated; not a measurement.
{"material": "amorphous Sc₀.₉Ga₀.₁O₁.₅ on GaN", "family": "amorphous insulators on GaN and silicon carbide", "design": {"channel": "GaN", "host": "Sc", "guest": "Ga", "share": 0.1, "nitrogen": 0}, "what": "band alignment of amorphous Sc₀.₉Ga₀.₁O₁.₅ on GaN(0001)", "method": "The line-up is the mean of 9 stacks in r²SCAN, and the insulator's edges are the median of 6 vibrating cells in dielectric-dependent PBE0. All were quenched with the learned potential PET-MAD. The channel's edges are HSE06's, with spin–orbit coupling. The code is our DFT code, but for the channel's lattice and spin–orbit shift and the permittivity, which are VASP's. The interfaces are abrupt, with no interlayer. A stack has a gap if r²SCAN gives it over 0.3 eV at its one k-point. The others are averaged in, and the barriers are unsound if they are the majority. VASP is version 6.6.1, in our patched build r9 for the channel, and our patched build r10 for the permittivity. Stacks and cells of the glass are tested by their structures, with limits of our own, and those that fail are left out of the means. A stack fails if no chain of bonds leads through its insulator, if it holds a molecule of N₂, or if it partly crystallised. A cell of the glass fails for either of the last two reasons, and also counts as partly crystallised if neighbouring cations' bond-order vectors q₆ overlap by over 0.5 on average. One with a bond between two anions is also run in r²SCAN on 2×2×2 k-points, and fails unless it has a gap of at least 0.5 eV there. Any that fail several tests are counted under only one. The method's own check against measurements was made without these tests. PET-MAD gives forces in two ways, as the gradient of its energy and by a quicker direct prediction, which needn't agree with it. The glass alone was quenched with the gradient. The stacks, and the glasses in the method's own check against measurements, were quenched with the direct forces. On average, the middles of the stacks' films are 84% as dense as the glass. The optical permittivity is from r²SCAN in VASP.", "check_against_measurements": {"summary": "Barriers for holes were compared with 18 photoemission values from three groups, mostly of simple oxides on GaN. A change of insulator within one group's values was 0.63 eV off, against 1.03 eV for predicting no change, but among the metal oxides alone it was hardly better than predicting no change. Barriers for electrons failed the same check (1.6 eV off, no better than no change), and oxynitrides, the interface's own dipole and the other properties are unchecked.", "properties": {"barrier for holes": {"bar": "missed, with an error in a change of 0.63 eV, where 0.5 was allowed and predicting no change gives 1.03", "least_change_taken_as_resolved": "0.65 eV"}}, "failed": {"barrier for electrons": "an error in a change of 1.63 eV, against a bar of 0.50 and 1.60 for predicting no change"}}, "known_limit": "Against 12 measured cases on GaN and SiC, ten of this method's conduction edges were within about 0.8 eV, as often high as low. MgO's was about 3 eV too low, and that of an oxide of Al and Ti 1.5 eV too high. So a change in the barrier for electrons between insulators was no better than predicting none.", "caveats": ["By our own rule, a cell is partly crystallised if its cations' strongest Bragg peak is over half a perfect crystal's. Glassy ones have 0.15 to 0.4 of it, and some lie between.", "The hybrid's gaps of these glasses can miss those of real films by about 2 eV either way. Silica's is 9.9 eV against a measured 8.9 (Afanas'ev and Stesmans, 2000), and MgO's barriers on GaN are 2.3 eV for holes and 0.1 for electrons, against a measured 1.2 and 2.8 (Supardan and colleagues, 2019)."], "percent_of_stacks_with_a_gap": 100.0, "channel_gap_ev": 3.154, "values": {"electron_barrier_ev": 1.828, "hole_barrier_ev": 0.928, "insulator_gap_ev": 5.91, "density_g_cm3": 3.797, "optical_permittivity": 4.108}, "standard_errors_of_sampling": {"electron_barrier_ev": 0.108, "hole_barrier_ev": 0.108, "insulator_gap_ev": 0.081, "density_g_cm3": 0.03, "optical_permittivity": 0.033}, "tests_of_the_structures": {"stacks": {"calculated": 10, "passed": 9, "partly_crystallised": 1}, "cells_of_the_glass": {"calculated": 6, "passed": 6}}, "definitions": "The barrier for holes is the channel's valence edge less the insulator's, and that for electrons is the insulator's conduction edge less the channel's. By our own rule, the glass's valence edge passes over one filled level for every 20 anions, which in oxides usually puts it 0.2 to 0.7 eV under the highest, and with nitrogen can put it further. Its conduction edge passes over up to as many empty levels that are spread over fewer than ten atoms.", "run_times": ["r²SCAN and HSE06 on the channel's crystal in our DFT code (4 atoms): 11 s on 16 vCPUs (Intel Xeon).", "melt and quench of the insulator on the channel with PET-MAD, 10 runs (292 atoms): 1,080 to 1,748 s each on 16 vCPUs (AMD EPYC).", "r²SCAN relaxation of the stack in our DFT code, 10 runs (382 atoms): 403 to 910 s each on 16 vCPUs (AMD EPYC, Intel Xeon).", "melt, quench and vibrations of the glass with PET-MAD, on its energy's gradient, 6 runs (105 atoms): 3,004 to 3,501 s each on 4 vCPUs (AMD EPYC).", "r²SCAN relaxation of the glass in our DFT code, 6 runs (105 atoms): 110 to 344 s each on 16 vCPUs (AMD EPYC, Intel Xeon).", "levels of the glass in our DFT code, once with HSE06 and twice with dielectric-dependent PBE0, 6 runs (105 atoms): 232 to 474 s each on 16 vCPUs (AMD EPYC, Intel Xeon)."]}